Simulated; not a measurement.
{"formula": "RaCuScS3", "space_group": "Cmcm", "property": "relaxed structure and formation energy", "method": {"name": "r²SCAN", "program": "dft", "known_error": "On compounds other than oxides and halides in our tests, it missed measured formation enthalpies by 0.06 eV per atom and volumes by 1.6% on average."}, "notes": ["A learned potential took the relaxation's first steps, and DFT finished it. No distortion of lower symmetry was looked for, except any that an order of spins or orbitals brings, so the crystal may be unstable against one.", "The values with spin–orbit coupling rest on a further run, with no atom moved. All the others leave it out.", "The hull is built from a list of measured and predicted phases of these elements, in the same method. Most of those were relaxed by a learned potential and then loosely by DFT, which in a few left the potential's cell as it was.", "In our tests the cohesive energies of 22 transition metals missed by 0.4 eV per atom on average, and a compound carries its elements' errors in proportion.", "A label such as S1 counts that element's sites, in the structure's order.", "The formation energy is relative to bcc Ra, fcc Cu, hcp Sc (ferromagnetic in r²SCAN, unlike the real metal; the moments lower that metal by about 40 meV per Sc atom) and orthorhombic S₈.", "Our list of phases has no other structure of this formula, so none was compared.", "Nearly all the compounds of Ra from which the hull is built are copies of like elements' compounds, so a missing competing phase is likelier than usual.", "Radium has no stable isotope, so this crystal is radioactive.", "r²SCAN puts Cu's and Ag's filled d levels too high, so such a compound's gap is typically 0.6 to 1.1 eV too narrow, and can close."], "values": {"formation_energy_eV_per_atom": -1.845, "energy_above_hull_meV_per_atom": 0, "cohesive_energy_eV_per_atom": 4.89, "band_gap_eV": 1.1, "gap_is_direct": false, "least_direct_gap_eV": 1.24, "density_g_per_cm3": 5.37, "volume_Å3_per_atom": 22.2, "magnetic_order": "none", "formation_energy_with_spin_orbit_eV_per_atom": -1.844, "band_gap_with_spin_orbit_eV": 1.1, "least_direct_gap_with_spin_orbit_eV": 1.24, "dimensions_of_bonding": 3, "is_polar": false, "nearest_neighbours_Å": {"Cu–S": 2.3, "Sc–S": 2.59, "Ra–S": 3.21}, "neighbours": {"Ra": "8 S (2 at 3.21, 4 at 3.32 and 2 at 3.41 Å)", "Cu": "4 S (2 at 2.30 and 2 at 2.34 Å) and 4 Sc at 3.18 Å [CuS₄ tetrahedron, angles 107 to 115°]", "Sc": "6 S (2 at 2.59 and 4 at 2.65 Å) and 4 Cu at 3.18 Å [ScS₆ octahedron, angles 84 to 96°]", "S1": "2 Cu at 2.34 Å (114° apart), 2 Sc at 2.59 Å and 2 Ra at 3.21 Å", "S2": "1 Cu at 2.30 Å, 2 Sc at 2.65 Å and 3 Ra (2 at 3.32 and 1 at 3.41 Å)"}, "shortest_distances_of_other_pairs_Å": {"Ra–Cu": 3.65, "Ra–Ra": 3.92, "Cu–Cu": 3.92, "Sc–Sc": 3.92}, "lowest_mixture_of_other_formulas": [{"formula": "RaSc2S4", "space_group": "Pnma", "share_of_atoms": 0.438, "formation_energy_eV_per_atom": -2.258, "structure_is_by_analogy": true}, {"formula": "RaCu3S3", "space_group": "Pm-3n", "share_of_atoms": 0.292, "formation_energy_eV_per_atom": -0.905, "structure_is_by_analogy": true}, {"formula": "Ra3Sc2S6", "space_group": "I4/mmm", "share_of_atoms": 0.229, "formation_energy_eV_per_atom": -2.283, "structure_is_by_analogy": true}, {"formula": "Cu", "share_of_atoms": 0.042}], "energy_above_that_mixture_meV_per_atom": -70}, "structure": {"cell": {"a": 3.924, "b": 13.778, "c": 9.857}, "sites": [["Ra", "4c", 0, 0.2572, 0.25], ["Cu", "4c", 0, 0.5341, 0.25], ["Sc", "4a", 0, 0, 0], ["S", "4c", 0, 0.9417, 0.25], ["S", "8f", 0, 0.3764, 0.5529]], "relaxed_in": "r²SCAN", "before_relaxation": {"source": "a guess, made by putting other elements into another crystal's structure, with its cell estimated from like compounds, by learned potentials and a fit to DFT's volumes", "space_group": "Cmcm", "cell": {"a": 3.953, "b": 13.725, "c": 9.898}, "sites": [["Ra", "4c", 0, 0.257, 0.25], ["Cu", "4c", 0, 0.5353, 0.25], ["Sc", "4a", 0, 0, 0], ["S", "4c", 0, 0.9448, 0.25], ["S", "8f", 0, 0.3765, 0.5513]]}}, "notes_on_the_results": {"notes": ["Through its 8 S, Ra shares faces with 2 Ra, edges with 4 Ra, 3 Cu and 6 Sc, and corners with 4 Cu and 4 Sc. Through its 4 S, Cu shares edges with 3 Ra and 4 Sc, and corners with 4 Ra and 2 Cu (Cu–S–Cu 114°). Through its 6 S, Sc shares edges with 6 Ra, 4 Cu and 2 Sc, and corners with 4 Ra and 2 Sc (Sc–S–Sc 144°).", "The relaxed crystal is itself among the listed phases, one built by analogy with a form of BaCuScS₃.", "No moments survive from a start with parallel spins.", "The band gap is indirect, from Γ to the zone-boundary point k = (0, 1, 0). The least direct gap lies at the zone-boundary point k = (0, 1, 0). Here k is in the reciprocal axes of the conventional cell."]}, "run_times": {"relaxation_and_ground_state": ["The learned potential PET-MAD, first guess at the structure, which DFT may not use (12 atoms): 17 s on 4 vCPUs (AMD EPYC).", "r²SCAN single point, 3 runs (12 atoms): from 7 s (24 k-points) to 24 s (48 k-points, spin-polarised) on 4 vCPUs (AMD EPYC), summing to 46 s.", "r²SCAN relaxation (12 atoms, 48 k-points, 6 steps): 39 s on 4 vCPUs (AMD EPYC).", "r²SCAN single point with band energies (12 atoms, 48 k-points, bands at 86 k-points): 14 s on 16 vCPUs (Intel Xeon).", "r²SCAN single point with band energies (12 atoms, 48 k-points, bands at 24 k-points): 28 s on 4 vCPUs (Intel Xeon).", "r²SCAN+SOC single point with band energies (12 atoms, 24 k-points, bands at 11 k-points): 52 s on 16 vCPUs (Intel Xeon).", "Together these used 26 vCPU-minutes."]}}